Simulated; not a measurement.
{"formula": "PtBi3", "space_group": "P2_1/m", "property": "relaxed structure and formation energy", "method": {"name": "r²SCAN+rVV10", "program": "dft", "known_error": "On crystals of molecules or chains in our tests, it missed measured formation enthalpies by 0.07 eV per atom and volumes by 3% on average. Its competing phases and elements may have used any of our builds. Put on one zero, their energies agreed within 0.13 meV per atom in nine of ten, but about one magnetic run in fifty ended in another state."}, "notes": ["The values with spin–orbit coupling rest on a further run, with no atom moved. All the others leave it out. In our tests on four compounds of Pb, formation energies lay 0.12 eV per atom below measured enthalpies on average without the coupling, and 0.03 below with it.", "The hull is built from a list of measured and predicted phases of these elements, in the same method. Most of those were relaxed by a learned potential and then loosely by DFT, which in a few left the potential's cell as it was.", "In our tests the cohesive energies of 22 transition metals missed by 0.4 eV per atom on average, and a compound carries its elements' errors in proportion.", "Without spin–orbit coupling, which lowers free atoms of Tl, Pb, Bi and Po, the cohesive energy is too high.", "The states at the Fermi level are averaged over about 0.1 eV.", "A label such as Bi1 counts that element's sites, in the structure's order.", "The formation energy is relative to fcc Pt and rhombohedral Bi."], "caution": "Some of these results are doubtful; see the notes after them.", "structure": {"cell": {"a": 6.65, "b": 3.631, "c": 9.577, "beta": 106.34}, "sites": [["Pt", "2e", 0.2375, 0.25, 0.1742], ["Bi", "2e", 0.4171, 0.25, 0.6951], ["Bi", "2e", 0.8022, 0.25, 0.0525], ["Bi", "2e", 0.8374, 0.25, 0.6126]], "relaxed_in": "r²SCAN+rVV10", "before_relaxation": {"source": "a calculated one from the Alexandria database", "space_group": "P2_1/m", "cell": {"a": 6.702, "b": 3.667, "c": 9.682, "beta": 106.3}, "sites": [["Pt", "2e", 0.2415, 0.25, 0.1754], ["Bi", "2e", 0.4124, 0.25, 0.696], ["Bi", "2e", 0.802, 0.25, 0.054], ["Bi", "2e", 0.8449, 0.25, 0.6155]]}}, "values": {"formation_energy_eV_per_atom": -0.099, "energy_above_hull_meV_per_atom": 107, "cohesive_energy_eV_per_atom": 3.54, "band_gap_eV": 0.0, "states_at_fermi_level_per_eV_per_atom": 0.4, "unenhanced_sommerfeld_coefficient_mJ_per_K2_per_mol_of_atoms": 0.94, "density_g_per_cm3": 12.3, "volume_Å3_per_atom": 27.74, "magnetic_order": "none", "formation_energy_with_spin_orbit_eV_per_atom": -0.042, "band_gap_with_spin_orbit_eV": 0.0, "states_at_fermi_level_with_spin_orbit_per_eV_per_atom": 0.38, "dimensions_of_bonding": 1, "is_polar": false, "nearest_neighbours_Å": {"Pt–Bi": 2.79}, "neighbours": {"Pt": "7 Bi at 2.79 to 2.92 Å", "Bi1": "2 Pt at 2.92 Å and 3 Bi (1 at 3.11 and 2 at 3.47 Å)", "Bi2": "3 Pt (2 at 2.79 and 1 at 2.80 Å) [distorted trigonal pyramid]", "Bi3": "2 Pt at 2.88 Å and 3 Bi (1 at 3.11 and 2 at 3.47 Å)"}, "shortest_distances_of_other_pairs_Å": {"Pt–Pt": 3.63}, "lowest_mixture_of_other_formulas": [{"formula": "PtBi2", "space_group": "Pbca", "share_of_atoms": 0.75, "formation_energy_eV_per_atom": -0.274, "structure_is_from": "the Materials Project"}, {"formula": "Bi", "share_of_atoms": 0.25}], "energy_above_that_mixture_meV_per_atom": 107}, "notes_on_the_results": {"notes": ["DFT reaches this structure both by itself and after a learned potential has taken the relaxation's first steps. No distortion of lower symmetry was looked for, except any that an order of spins or orbitals brings, so the crystal may be unstable against one.", "The strongest bonds, judged by their lengths, form chains, and the shortest contact between those is Bi–Bi at 3.47 Å.", "Another structure of this formula, one built by analogy with a form of NiBi₃, in space group Pnma, lies 5 meV per atom above the crystal, which counts as a tie, and has nearly the same volume.", "No moments survive from a start with parallel spins."]}, "run_times": {"relaxation_and_ground_state": ["The learned potential PET-MAD, first guess at the structure, which DFT may not use (8 atoms): 13 s on 4 vCPUs (AMD EPYC).", "r²SCAN+rVV10 single point, 4 runs (8 atoms): from 13 s (144 k-points, light settings) to 21 s (36 k-points, spin-polarised) on 4 vCPUs (Intel Xeon), summing to 65 s.", "r²SCAN+rVV10 single point, 2 runs (8 atoms, 144 k-points, spin-polarised, light settings): 5 to 8 s each on 16 vCPUs.", "r²SCAN+rVV10 relaxation, 7 runs (8 atoms): from 8 s (60 k-points, 6 steps) to 87 s (400 k-points, 11 steps) on 16 vCPUs, summing to 2.9 min.", "r²SCAN+rVV10 single point with band energies (8 atoms, 210 k-points, bands at 288 k-points): 17 s on 16 vCPUs (Intel Xeon).", "r²SCAN+rVV10 single point with density of states (8 atoms, 96 k-points, 768-point k-mesh for the density of states): 8 s on 16 vCPUs (Intel Xeon).", "r²SCAN+rVV10+SOC single point with density of states (8 atoms, 96 k-points, 768-point k-mesh for the density of states): 46 s on 16 vCPUs (Intel Xeon).", "Together these used 74 vCPU-minutes."]}}